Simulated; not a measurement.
{"formula": "NdBi2O4Br", "space_group": "P4/mmm", "property": "refractive index and optical absorption", "method": {"name": "r²SCAN by independent particles, moved to HSE06's gap, without excitons, local fields, phonons or spin–orbit coupling", "program": "our DFT code"}, "notes": ["If p, d or f levels of Bi form a band edge, spin–orbit coupling mixes them, which can brighten a weak or forbidden transition, though not one that parity forbids, and can shrink the spread between polarisations. The 4f electrons of Nd are held in the core, so every transition from or to them is missing, and the real crystal can absorb light below these onsets.", "The onsets share the error of HSE06's gap. In our tests on 56 compounds of Tl, Pb or Bi, HSE06 without spin–orbit coupling missed the measured gap by 0.5 eV on average, and was usually too wide.", "The remaining notes are on the crystal's structure and ground state.", "Nd is calculated as trivalent, with its 4f electrons held in the core, so their moment and levels are left out. Its PAW file is pslibrary's, regenerated with an added f projector that was set by agreement with VASP.", "The gap in r²SCAN is typically 20 to 30% too narrow, by our tests.", "With spin–orbit coupling a gap in r²SCAN is usually too narrow, so it needn't be nearer the real one than the gap without.", "The ground state's values with spin–orbit coupling are our DFT code's without it, plus the changes that VASP finds in r²SCAN, since our DFT code can't add it with our PAW files that hold 4f electrons in the core."], "caution": "Some of these results are doubtful; see the notes after them.", "structure": {"cell": {"a": 3.945, "c": 9.344}, "sites": [["Nd", "1a", 0, 0, 0], ["Bi", "2h", 0.5, 0.5, 0.272], ["O", "4i", 0, 0.5, 0.1571], ["Br", "1b", 0, 0, 0.5]], "relaxed_in": "r²SCAN", "starting_structure": "a measured one from the Crystallography Open Database"}, "values": {"refractive_index_at_long_wavelengths": 2.28, "electronic_permittivity": 5.21, "refractive_index_at_589_nm": 2.38, "refractive_index_at_589_nm_by_polarisation": {"across c": 2.43, "along c": 2.29}, "birefringence_at_long_wavelengths": 0.125, "birefringence_at_589_nm": 0.139, "abbe_number": null, "onset_of_direct_absorption_at_1_per_μm_eV": 3.04, "onset_above_band_gap_eV": 0.91, "onset_of_direct_absorption_at_10_per_μm_eV": 4.15, "direct_absorption_at_589_nm_per_μm": 0, "efficiency_of_an_ideal_solar_cell_0.5_μm_thick_by_direct_absorption_percent": 3.2}, "ground_state": {"method": "r²SCAN", "program": "our DFT code", "energy_above_hull_meV_per_atom": 0, "magnetic_order_without_4f_moments": "none"}, "notes_on_the_results": {"notes": ["Every transition is moved up by 0.64 eV, which makes the least direct gap 2.81 eV, as in HSE06. The band gap in HSE06 is 2.14 eV, and without phonons nothing is absorbed between the two.", "The transition across r²SCAN's least direct gap, at Γ, is weak: its Kane energy 2|p|²/m is 0.62 eV, as a mean over polarisations (0.00 across c and 1.8 along c). The first transition at that point whose mean Kane energy is 1 eV or more lies 0.54 eV higher.", "Some polarisation reaches 1 per μm at 2.85 eV, and at 3.34 eV all of them do, a spread of 0.49 eV. By axis, it is first reached at 3.34 eV across c and 2.85 eV along c.", "Up to 10 eV, the mean ε₂, smoothed, has a peak of 10 at 6.7 eV.", "The mean index rises by 0.0859 from 656 to 486 nm, for an Abbe number of 16.1, which doesn't count, since with phonons the crystal would absorb some of that light across its indirect gap.", "Sunlight (AM1.5G) offers 11.8 mA/cm² above the band gap of 2.14 eV, of which a film 500 nm thick on a mirror, with no reflection at its front, absorbs 2.0 by direct transitions. With only the radiative loss of a perfect absorber with that gap, a film's efficiency would be 3.2%. With so indirect a gap a real film also absorbs with a phonon's help, as silicon does, and could be far more efficient.", "Spin–orbit coupling, which is left out, narrows the least direct gap by an estimated 0.14 eV, and may move the onsets by as much.", "The remaining notes are on the crystal's structure and ground state.", "The ground state's band edges weren't searched for again with spin–orbit coupling, so its gap with that may be too wide."], "on_the_method": {"known_error": "We have no test with 4f electrons held in the core, and in our tests on 54 other crystals with direct gaps over 1.2 eV, it missed the refractive index measured below the gap by 3% on average."}}, "run_times": {"this_property": ["Our DFT code, HSE06 single point with band energies (8 atoms, 64 k-points, bands at 1 k-point): 22 s on 16 vCPUs (AMD EPYC).", "Our DFT code, r²SCAN single point with independent-particle optics, 2 runs (8 atoms, 100 k-points): 8 s (1 k-point for the optics, 19 empty bands) and 70 s (35 empty bands) on 4 vCPUs (AMD EPYC).", "Together these used 11 vCPU-minutes."]}}